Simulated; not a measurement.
{"formula": "ZnS", "space_group": "F-43m", "property": "the electronic and static permittivities, Born charges and optical vibrations at Γ", "method": {"name": "the dielectric response, starting from the crystal as relaxed in r²SCAN0", "program": "our DFT code", "run_in": "r²SCAN0", "as_run": ["Our DFT code calculated the response to a field and the vibrations at Γ by perturbation theory in r²SCAN0, for the relaxed crystal."], "by_quantity": ["birefringence: r²SCAN0, of the electrons alone, at long wavelengths; in size", "refractive index: r²SCAN0, of the electrons alone, at long wavelengths"], "in_general": "Perturbation theory gives the electronic permittivity and, except in most magnets, the Born charges. Where it can't take the ground state's functional, another stands in. Harmonic vibrations give the ions' part. Against measurements, r²SCAN's electronic permittivity was typically 5% off (HSE06's 2%), at worst 31% high or 66% low, and the top frequency 3%. Across 120 crystals, r²SCAN's static permittivity was typically 4% off below 20, and 21% above. Our DFT code gives the electrons' response and force constants. A repeat uses VASP. Our own scripts take slopes where runs give only forces or Berry phases, impose symmetry and sum rules, find the modes, and apply Gonze and Lee's formulas."}, "notes": ["Our DFT code calculated the response to a field and the vibrations at Γ by perturbation theory in r²SCAN0, for the relaxed crystal."], "values": {"electronic_permittivity": 4.89, "static_permittivity": 7.9, "refractive_index": 2.212, "birefringence": 0, "lowest_optical_vibration_at_Γ_in_cm⁻¹": 279, "highest_vibration_at_Γ_without_the_longitudinal_shift_in_cm⁻¹": 279, "highest_vibration_at_Γ_with_the_longitudinal_shift_in_cm⁻¹": 355}, "structure": {"cell": {"a": 5.393}, "sites": [["Zn", "4a", 0, 0, 0], ["S", "4c", 0.25, 0.25, 0.25]], "relaxed_in": "r²SCAN0", "starting_structure": "a measured one from the Crystallography Open Database"}, "notes_on_the_results": {"notes": ["Electronic permittivity ε∞, with the ions held: 4.89. Well below the gap and above the vibrations, the mean gives a refractive index of 2.212.", "Born charges in e, as means over directions: Zn +2.01, S −2.01.", "Static permittivity, with the ions free and the cell held: 7.95. The ions' part comes from the vibration at 279 cm⁻¹, whose kinetic energy is 67% S and 33% Zn.", "Optical vibrations at Γ, without the longitudinal shift, in cm⁻¹: 279* (×3). Those marked * are infrared-active. With the field that a long polar wave brings, the highest frequency in any direction is 355 cm⁻¹."]}, "run_times": {"this_calculation": ["Our DFT code, r²SCAN0 DFPT Γ-point phonons with their ground state (2 atoms, 7×7×7 k-mesh): 50 s on 16 vCPUs (Intel Xeon).", "Our DFT code, r²SCAN0 single point (2 atoms, 5×5×5 k-mesh): 8 s on 16 vCPUs (Intel Xeon).", "Our DFT code, r²SCAN0 DFPT permittivity and Born charges with their ground state, 2 runs (2 atoms): 25 s (432 k-points) and 42 s (5×5×5 k-mesh) on 16 vCPUs (Intel Xeon).", "Together these used 33 vCPU-minutes."]}}